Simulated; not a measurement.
{"formula": "AcCoC2", "space_group": "Amm2", "property": "plasma frequency and Fermi velocity", "method": {"name": "r²SCAN", "program": "The DFT code and BoltzTraP2 26.3.1", "known_error": "In our tests on 28 metals, its plasma frequencies missed the measured ones by 13% in the median and were mostly too high, most of all in the magnets Fe and FeSn, at 1.7 and 2.6 times the measured."}, "notes": ["BoltzTraP2 interpolated the bands from 1308 irreducible k-points. The sums over the Fermi surface are at 300 K, without spin–orbit coupling. The plasma frequency is Drude's, unscreened. All electrons are taken to have one mean free path λ, which isn't calculated. Correlations that make electrons heavier are left out.", "These are the figures of the magnetic order that is given, and can change much with that order.", "The remaining notes are on the crystal's structure and ground state.", "r²SCAN puts the magnetic metals Cr, Fe and Co too low in energy beside many of their compounds, so one that has been made can seem unstable, most of all where that element is among its competing phases."], "caution": "The crystal's structure or ground state is in some doubt; see the notes after the results.", "structure": {"cell": {"a": 4.123, "b": 4.573, "c": 6.216}, "sites": [["Ac", "2a", 0, 0, 0], ["Co", "2b", 0.5, 0, 0.3879], ["C", "4e", 0.5, 0.15, 0.6896]], "relaxed_in": "r²SCAN", "starting_structure": "a calculated one, made by putting other elements into a structure from the Materials Project or the Crystallography Open Database and relaxing it with the learned potential PET-OMat"}, "values": {"plasma_frequency_eV": 1.26, "rms_fermi_velocity_1e5_m_per_s": 1.71, "resistivity_times_mean_free_path_1e-16_ohm_m2": 56.6, "lowest_plasma_frequency_eV": 1.21, "highest_plasma_frequency_eV": 1.31, "resistivity_times_mean_free_path_along_best_axis_1e-16_ohm_m2": 53.3, "resistivity_times_mean_free_path_along_worst_axis_1e-16_ohm_m2": 59.0}, "ground_state": {"method": "r²SCAN", "program": "dft", "energy_above_hull_meV_per_atom": 30, "magnetic_order": "antiferromagnetic", "kind_of_order_is_decided_in_this_method": false}, "notes_on_the_results": {"notes": ["The plasma frequency is 1.31 eV along b, 1.25 along c and 1.21 along a, with a root mean square of 1.26. On their own k-mesh, these sums have 0.30 states per eV and atom at the Fermi level.", "The resistivity times λ is 53.3 × 10⁻¹⁶ Ω m² along b, 57.6 along c and 59.0 along a, with a harmonic mean of 56.6.", "The remaining notes are on the crystal's structure and ground state.", "Another structure of this formula, one built by analogy with a form of LaCoC₂, in space group Cc, lies 11 meV per atom below the crystal.", "The magnetic order is undecided, since the lowest states are too close to rank with confidence. Only some starts reach its moments, and DFT often gives such a metal moments that the real one lacks, so this one's may not be real."]}, "run_times": {"this_property": ["r²SCAN single point with band energies, 6 runs (8 atoms, 2,016 k-points, spin-polarised): from 2.8 min (bands at 179 k-points) to 5.5 min (bands at 654 k-points) on 16 vCPUs (Intel Xeon), summing to 21 min.", "BoltzTraP2, band interpolation and Boltzmann transport, 3 runs (8 atoms, 8 bands): from 5 s (179 irreducible k-points) to 9 s (1,308 irreducible k-points) on 4 vCPUs (AMD EPYC), summing to 19 s.", "Together these used 5.7 vCPU-hours."]}}